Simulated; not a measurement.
{"formula": "B2O3", "space_group": "P2_12_12_1", "property": "electric field gradients and quadrupole couplings", "method": {"name": "r²SCAN", "program": "dft", "known_error": "In our tests on 74 crystals, 83 quadrupole couplings of various elements lay typically 10% from the measured ones, and within 25% four times in five, though small ones can be far off."}, "notes": ["The gradients are for atoms at rest. Vzz is the tensor's principal value of largest size. A coupling is the size of eQVzz/h, for the isotope's tabulated quadrupole moment Q (Stone, IAEA, INDC(NDS)-0833, 2021). A site's number counts its element's sites in the structure's order.", "The remaining notes are on the crystal's structure and ground state.", "The gap in r²SCAN is typically 20 to 30% too narrow, by our tests."], "caution": "The crystal's structure or ground state is in some doubt; see the notes after the results.", "values": {"sites": {"B1": {"Vzz_1e21_V_per_m2": -1.11, "asymmetry": 0.11, "Vzz_axis": "towards a neighbouring O", "isotope": "11B", "quadrupole_coupling_size_MHz": 1.09, "highest_NQR_line_MHz": 0.546}, "B2": {"Vzz_1e21_V_per_m2": -1.05, "asymmetry": 0.45, "Vzz_axis": "towards a neighbouring O", "isotope": "11B", "quadrupole_coupling_size_MHz": 1.03, "highest_NQR_line_MHz": 0.532}, "O1": {"Vzz_1e21_V_per_m2": -14.4, "asymmetry": 0.08, "isotope": "17O", "quadrupole_coupling_size_MHz": 8.93, "highest_NQR_line_MHz": 2.68}, "O2": {"Vzz_1e21_V_per_m2": 11.0, "asymmetry": 0.48, "isotope": "17O", "quadrupole_coupling_size_MHz": 6.83, "highest_NQR_line_MHz": 1.97}, "O3": {"Vzz_1e21_V_per_m2": -13.3, "asymmetry": 0.17, "isotope": "17O", "quadrupole_coupling_size_MHz": 8.26, "highest_NQR_line_MHz": 2.46}}}, "structure": {"cell": {"a": 4.194, "b": 4.319, "c": 7.913}, "sites": [["B", "4a", 0.0544, 0.0825, 0.0003], ["B", "4a", 0.0903, 0.5746, 0.8312], ["O", "4a", -0.0014, 0.9115, 0.8319], ["O", "4a", 0.0856, 0.4447, 0.3634], ["O", "4a", 0.0891, 0.8931, 0.5336]], "relaxed_in": "r²SCAN", "starting_structure": "a calculated one from the Open Quantum Materials Database"}, "ground_state": {"method": "r²SCAN", "program": "dft", "energy_above_hull_meV_per_atom": 65, "magnetic_order": "none"}, "notes_on_the_results": {"notes": ["By Löwdin's projections, B1's p orbital along the axis of Vzz holds 0.60 electrons, and the two across it 0.56 each on average; B2's p orbital along the axis of Vzz holds 0.60 electrons, and the two across it 0.56 each on average. These counts move charge from anions to cations, so they compare only between sites with like neighbours, and to about 0.03 electron. In our tests an imbalance of under 0.2 electron followed the gradient poorly.", "The remaining notes are on the crystal's structure and ground state.", "The crystal lies 65 meV per atom above another structure of this formula, a measured one (COD 1510796) in space group P3_121."]}, "run_times": {"this_property": ["r²SCAN single point with electric field gradients (20 atoms, 280 k-points): 27 s on 4 vCPUs (Intel Xeon).", "r²SCAN single point (20 atoms, 280 k-points): 35 s on 4 vCPUs (Intel Xeon).", "Together these used 4.1 vCPU-minutes."]}}